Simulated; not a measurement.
{"formula": "Y5RuGe2", "space_group": "Pnma", "property": "electric field gradients and quadrupole couplings", "method": {"name": "r²SCAN", "program": "dft", "known_error": "In our tests on 74 crystals, 83 quadrupole couplings of various elements lay typically 10% from the measured ones, and within 25% four times in five, though small ones can be far off."}, "notes": ["The gradients are for atoms at rest. Vzz is the tensor's principal value of largest size. A coupling is the size of eQVzz/h, for the isotope's tabulated quadrupole moment Q (Stone, IAEA, INDC(NDS)-0833, 2021). A site's number counts its element's sites in the structure's order."], "caution": "Some of these results are doubtful; see the notes after them.", "structure": {"cell": {"a": 11.886, "b": 8.71, "c": 7.638}, "sites": [["Y", "4c", 0.0017, 0.25, 0.0293], ["Y", "4c", 0.2025, 0.25, 0.6448], ["Y", "4c", 0.2843, 0.25, 0.1638], ["Y", "8d", 0.0742, 0.5262, 0.3193], ["Ru", "4c", 0.0098, 0.25, 0.4371], ["Ge", "8d", 0.1695, 0.003, 0.9366]], "relaxed_in": "r²SCAN", "starting_structure": "a guess, made by putting other elements into another crystal's structure, and relaxing or resizing it with learned potentials"}, "values": {"sites": {"Y1": {"Vzz_1e21_V_per_m2": 6.18, "asymmetry": 0.7}, "Y2": {"Vzz_1e21_V_per_m2": -2.6, "asymmetry": 0.18}, "Y3": {"Vzz_1e21_V_per_m2": -2.91, "asymmetry": 0.44}, "Y4": {"Vzz_1e21_V_per_m2": -5.41, "asymmetry": 0.31}, "Ru": {"Vzz_1e21_V_per_m2": 13.3, "asymmetry": 0.25, "isotope": "101Ru", "quadrupole_coupling_size_MHz": 148, "highest_NQR_line_MHz": 43.8}, "Ge": {"Vzz_1e21_V_per_m2": 4.89, "asymmetry": 0.38, "Vzz_axis": "at 77° to its shortest bond (to Y)", "isotope": "73Ge", "quadrupole_coupling_size_MHz": 23.2, "highest_NQR_line_MHz": 3.82}}}, "ground_state": {"method": "r²SCAN", "program": "dft", "energy_above_hull_meV_per_atom": 0, "magnetic_order": "none"}, "notes_on_the_results": {"notes": ["By Löwdin's projections, Ge's p orbital along the axis of Vzz holds 1.10 electrons, and the two across it 1.15 each on average. These counts move charge from anions to cations, so they compare only between sites with like neighbours, and to about 0.03 electron. In our tests an imbalance of under 0.2 electron followed the gradient poorly.", "At Y1, Y2, Y3, Y4 and Ru, a coarser mesh of k-points may change the gradient by up to a quarter, or by 0.04 × 10²¹ V/m² where it is small."]}, "run_times": {"this_property": ["r²SCAN single point with electric field gradients, 2 runs (32 atoms): 31 s (72 k-points) and 63 s (144 k-points) on 16 vCPUs (Intel Xeon).", "r²SCAN single point (32 atoms, 120 k-points): 1.7 min on 16 vCPUs (Intel Xeon).", "Together these used 52 vCPU-minutes."]}}